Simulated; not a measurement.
{"material": "amorphous Nb₀.₇Er₀.₃O₂.₂ on 4H-SiC", "family": "amorphous insulators on GaN and silicon carbide", "design": {"channel": "4H-SiC", "host": "Nb", "guest": "Er", "share": 0.3, "nitrogen": 0}, "what": "one periodic stack of amorphous Nb₀.₇Er₀.₃O₂.₂ and 4H-SiC(0001), with two interfaces", "formula": "Er9Nb21C120H24O78Si120", "method": "Quenched from the melt with the learned potential PET-MAD, and partly relaxed in r²SCAN (our DFT code) with the channel's inner planes held. The barriers use this stack's line-up, HSE06 edges for the channel, and dielectric-dependent PBE0 edges for the vibrating glass. The channel is two mirrored halves, whose backs are capped with hydrogen and face each other across a gap.", "check_against_measurements": {"summary": "Barriers for holes were compared with 18 photoemission values from three groups, mostly of simple oxides on GaN. A change of insulator within one group's values was 0.63 eV off, against 1.03 eV for predicting no change, but among the metal oxides alone it was hardly better than predicting no change. Barriers for electrons failed the same check (1.6 eV off, no better than no change), and oxynitrides, the interface's own dipole and the other properties are unchecked.", "properties": {"barrier for holes": {"bar": "missed, with an error in a change of 0.63 eV, where 0.5 was allowed and predicting no change gives 1.03", "least_change_taken_as_resolved": "0.65 eV"}}, "failed": {"barrier for electrons": "an error in a change of 1.63 eV, against a bar of 0.50 and 1.60 for predicting no change"}}, "known_limit": "Against 12 measured cases on GaN and SiC, ten of this method's conduction edges were within about 0.8 eV, as often high as low. MgO's was about 3 eV too low, and that of an oxide of Al and Ti 1.5 eV too high. So a change in the barrier for electrons between insulators was no better than predicting none. Where our DFT code holds a lanthanide's 4f shell in the core, it uses pslibrary's PAW files with an added f projector. That projector was set by agreement with VASP, so a repeat in VASP isn't wholly independent.", "caveats": ["The learned potential treated Er as Y. DFT has Er with its 4f shell in the core, so the edges leave out any 4f levels.", "By our own rule, a cell is partly crystallised if its cations' strongest Bragg peak is over half a perfect crystal's. Glassy ones have 0.15 to 0.4 of it, and some lie between.", "The hybrid's gaps of these glasses can miss those of real films by about 2 eV either way. Silica's is 9.9 eV against a measured 8.9 (Afanas'ev and Stesmans, 2000), and MgO's barriers on GaN are 2.3 eV for holes and 0.1 for electrons, against a measured 1.2 and 2.8 (Supardan and colleagues, 2019)."], "quench_ps": 13.8, "partly_crystallised": false, "strongest_bragg_peak_of_the_cations": 0.31, "barriers_ev": {"electrons": -0.07, "holes": 2.107}, "r2scan_gap_at_one_k_point_ev": 2.109, "largest_force_left_ev_angstrom": 0.079, "structure_from_learned_potential": {"lattice_angstrom": [[9.228, 5.328, 0.0], [-9.228, 5.328, 0.0], [0.0, 0.0, 47.774]], "sites_fractional": [["Si", 0.0068, 0.507, 0.5763], ["Si", 0.1706, 0.8365, 0.5747], ["Si", 0.9991, 0.9998, 0.5725], ["Si", 0.1725, 0.337, 0.5734], ["Si", 0.3372, 0.6709, 0.5743], ["Si", 0.3354, 0.1694, 0.5736], ["Si", 0.5019, 0.5026, 0.5734], ["Si", 0.6684, 0.8362, 0.5742], ["Si", 0.5038, 0.0081, 0.5747], ["Si", 0.6693, 0.3396, 0.5724], ["Si", 0.8352, 0.6679, 0.573], ["Si", 0.8359, 0.1713, 0.574], ["C", 0.1711, 0.6702, 0.5609], ["C", 0.3365, 0.0041, 0.5611], ["C", 0.1678, 0.1676, 0.5605], ["C", 0.3369, 0.5044, 0.5603], ["C", 0.5031, 0.8392, 0.5615], ["C", 0.5009, 0.3362, 0.5601], ["C", 0.6681, 0.6693, 0.5605], ["C", 0.833, 0.0031, 0.5606], ["C", 0.6697, 0.1718, 0.5605], ["C", 0.8381, 0.5033, 0.5606], ["C", 0.0021, 0.8342, 0.5604], ["C", 0.0039, 0.3372, 0.5619], ["Si", 0.1673, 0.667, 0.5215], ["Si", 0.3339, 0.0005, 0.5214], ["Si", 0.1669, 0.1667, 0.5209], ["Si", 0.3338, 0.501, 0.521], ["Si", 0.5003, 0.8345, 0.5215], ["Si", 0.4999, 0.3337, 0.5208], ["Si", 0.6667, 0.6671, 0.521], ["Si", 0.8327, 0.0004, 0.521], ["Si", 0.6671, 0.1673, 0.521], ["Si", 0.8347, 0.5007, 0.5211], ["Si", 0.0004, 0.833, 0.521], ["Si", 0.0006, 0.3343, 0.5216], ["C", 0.1667, 0.5, 0.5079], ["C", 0.3333, 0.8333, 0.5079], ["C", 0.1667, 1.0, 0.5079], ["C", 0.3333, 0.3333, 0.5079], ["C", 0.5, 0.6667, 0.5079], ["C", 0.5, 0.1667, 0.5079], ["C", 0.6667, 0.5, 0.5079], ["C", 0.8333, 0.8333, 0.5079], ["C", 0.6667, 1.0, 0.5079], ["C", 0.8333, 0.3333, 0.5079], ["C", 0.0, 0.6667, 0.5079], ["C", 0.0, 0.1667, 0.5079], ["Si", 0.1667, 0.5, 0.4682], ["Si", 0.3333, 0.8333, 0.4682], ["Si", 0.1667, 1.0, 0.4682], ["Si", 0.3333, 0.3333, 0.4682], ["Si", 0.5, 0.6667, 0.4682], ["Si", 0.5, 0.1667, 0.4682], ["Si", 0.6667, 0.5, 0.4682], ["Si", 0.8333, 0.8333, 0.4682], ["Si", 0.6667, 1.0, 0.4682], ["Si", 0.8333, 0.3333, 0.4682], ["Si", 0.0, 0.6667, 0.4682], ["Si", 0.0, 0.1667, 0.4682], ["C", 0.1667, 0.6667, 0.455], ["C", 0.3333, 0.0, 0.455], ["C", 0.1667, 0.1667, 0.455], ["C", 0.3333, 0.5, 0.455], ["C", 0.5, 0.8333, 0.455], ["C", 0.5, 0.3333, 0.455], ["C", 0.6667, 0.6667, 0.455], ["C", 0.8333, 0.0, 0.455], ["C", 0.6667, 0.1667, 0.455], ["C", 0.8333, 0.5, 0.455], ["C", 0.0, 0.8333, 0.455], ["C", 0.0, 0.3333, 0.455], ["Si", 0.1667, 0.6667, 0.4155], ["Si", 0.3333, 0.0, 0.4155], ["Si", 0.1667, 0.1667, 0.4155], ["Si", 0.3333, 0.5, 0.4155], ["Si", 0.5, 0.8333, 0.4155], ["Si", 0.5, 0.3333, 0.4155], ["Si", 0.6667, 0.6667, 0.4155], ["Si", 0.8333, 0.0, 0.4155], ["Si", 0.6667, 0.1667, 0.4155], ["Si", 0.8333, 0.5, 0.4155], ["Si", 0.0, 0.8333, 0.4155], ["Si", 0.0, 0.3333, 0.4155], ["C", 1.0, 0.5, 0.4024], ["C", 0.1667, 0.8333, 0.4024], ["C", 0.0, 0.0, 0.4024], ["C", 0.1667, 0.3333, 0.4024], ["C", 0.3333, 0.6667, 0.4024], ["C", 0.3333, 0.1667, 0.4024], ["C", 0.5, 0.5, 0.4024], ["C", 0.6667, 0.8333, 0.4024], ["C", 0.5, 1.0, 0.4024], ["C", 0.6667, 0.3333, 0.4024], ["C", 0.8333, 0.6667, 0.4024], ["C", 0.8333, 0.1667, 0.4024], ["Si", 1.0, 0.5, 0.3628], ["Si", 0.1667, 0.8333, 0.3628], ["Si", 0.0, 0.0, 0.3628], ["Si", 0.1667, 0.3333, 0.3628], ["Si", 0.3333, 0.6667, 0.3628], ["Si", 0.3333, 0.1667, 0.3628], ["Si", 0.5, 0.5, 0.3628], ["Si", 0.6667, 0.8333, 0.3628], ["Si", 0.5, 1.0, 0.3628], ["Si", 0.6667, 0.3333, 0.3628], ["Si", 0.8333, 0.6667, 0.3628], ["Si", 0.8333, 0.1667, 0.3628], ["C", 0.1667, 0.6667, 0.3496], ["C", 0.3333, 0.0, 0.3496], ["C", 0.1667, 0.1667, 0.3496], ["C", 0.3333, 0.5, 0.3496], ["C", 0.5, 0.8333, 0.3496], ["C", 0.5, 0.3333, 0.3496], ["C", 0.6667, 0.6667, 0.3496], ["C", 0.8333, 0.0, 0.3496], ["C", 0.6667, 0.1667, 0.3496], ["C", 0.8333, 0.5, 0.3496], ["C", 0.0, 0.8333, 0.3496], ["C", 0.0, 0.3333, 0.3496], ["H", 0.1667, 0.6667, 0.3272], ["H", 0.3333, 0.0, 0.3272], ["H", 0.1667, 0.1667, 0.3272], ["H", 0.3333, 0.5, 0.3272], ["H", 0.5, 0.8333, 0.3272], ["H", 0.5, 0.3333, 0.3272], ["H", 0.6667, 0.6667, 0.3272], ["H", 0.8333, 0.0, 0.3272], ["H", 0.6667, 0.1667, 0.3272], ["H", 0.8333, 0.5, 0.3272], ["H", 0.0, 0.8333, 0.3272], ["H", 0.0, 0.3333, 0.3272], ["Si", 0.9964, 0.4981, 0.0003], ["Si", 0.1677, 0.8386, 0.0002], ["Si", 0.9945, 0.9964, 0.9993], ["Si", 0.163, 0.3335, 0.9998], ["Si", 0.3302, 0.6686, 0.9975], ["Si", 0.3347, 0.1704, 0.9999], ["Si", 0.4981, 0.4997, 0.9997], ["Si", 0.6612, 0.8316, 0.9996], ["Si", 0.4979, 0.0022, 0.0003], ["Si", 0.6667, 0.3376, 0.0002], ["Si", 0.8354, 0.6676, 0.0002], ["Si", 0.8335, 0.1673, 0.9998], ["C", 0.1648, 0.6679, 0.0119], ["C", 0.3329, 0.0035, 0.0137], ["C", 0.1642, 0.1658, 0.0119], ["C", 0.3315, 0.5022, 0.0119], ["C", 0.4953, 0.8329, 0.0126], ["C", 0.4992, 0.3349, 0.0135], ["C", 0.6661, 0.6663, 0.0124], ["C", 0.8304, 0.9993, 0.0129], ["C", 0.6669, 0.169, 0.0124], ["C", 0.8329, 0.5012, 0.0138], ["C", 0.9997, 0.8346, 0.0134], ["C", 0.9983, 0.3335, 0.0137], ["Si", 0.1667, 0.6669, 0.0521], ["Si", 0.3333, 0.0007, 0.0528], ["Si", 0.1661, 0.1663, 0.0522], ["Si", 0.333, 0.5009, 0.0521], ["Si", 0.4987, 0.8328, 0.0523], ["Si", 0.4999, 0.3335, 0.0528], ["Si", 0.6666, 0.6665, 0.0523], ["Si", 0.833, 0.9999, 0.0525], ["Si", 0.6669, 0.1671, 0.0524], ["Si", 0.8333, 0.5002, 0.0529], ["Si", 0.9999, 0.8337, 0.0527], ["Si", 0.9996, 0.3332, 0.0528], ["C", 0.1667, 0.5, 0.0658], ["C", 0.3333, 0.8333, 0.0658], ["C", 0.1667, 1.0, 0.0658], ["C", 0.3333, 0.3333, 0.0658], ["C", 0.5, 0.6667, 0.0658], ["C", 0.5, 0.1667, 0.0658], ["C", 0.6667, 0.5, 0.0658], ["C", 0.8333, 0.8333, 0.0658], ["C", 0.6667, 1.0, 0.0658], ["C", 0.8333, 0.3333, 0.0658], ["C", 0.0, 0.6667, 0.0658], ["C", 0.0, 0.1667, 0.0658], ["Si", 0.1667, 0.5, 0.1054], ["Si", 0.3333, 0.8333, 0.1054], ["Si", 0.1667, 1.0, 0.1054], ["Si", 0.3333, 0.3333, 0.1054], ["Si", 0.5, 0.6667, 0.1054], ["Si", 0.5, 0.1667, 0.1054], ["Si", 0.6667, 0.5, 0.1054], ["Si", 0.8333, 0.8333, 0.1054], ["Si", 0.6667, 1.0, 0.1054], ["Si", 0.8333, 0.3333, 0.1054], ["Si", 0.0, 0.6667, 0.1054], ["Si", 0.0, 0.1667, 0.1054], ["C", 0.1667, 0.6667, 0.1186], ["C", 0.3333, 0.0, 0.1186], ["C", 0.1667, 0.1667, 0.1186], ["C", 0.3333, 0.5, 0.1186], ["C", 0.5, 0.8333, 0.1186], ["C", 0.5, 0.3333, 0.1186], ["C", 0.6667, 0.6667, 0.1186], ["C", 0.8333, 0.0, 0.1186], ["C", 0.6667, 0.1667, 0.1186], ["C", 0.8333, 0.5, 0.1186], ["C", 0.0, 0.8333, 0.1186], ["C", 0.0, 0.3333, 0.1186], ["Si", 0.1667, 0.6667, 0.1581], ["Si", 0.3333, 0.0, 0.1581], ["Si", 0.1667, 0.1667, 0.1581], ["Si", 0.3333, 0.5, 0.1581], ["Si", 0.5, 0.8333, 0.1581], ["Si", 0.5, 0.3333, 0.1581], ["Si", 0.6667, 0.6667, 0.1581], ["Si", 0.8333, 0.0, 0.1581], ["Si", 0.6667, 0.1667, 0.1581], ["Si", 0.8333, 0.5, 0.1581], ["Si", 0.0, 0.8333, 0.1581], ["Si", 0.0, 0.3333, 0.1581], ["C", 1.0, 0.5, 0.1712], ["C", 0.1667, 0.8333, 0.1712], ["C", 0.0, 0.0, 0.1712], ["C", 0.1667, 0.3333, 0.1712], ["C", 0.3333, 0.6667, 0.1712], ["C", 0.3333, 0.1667, 0.1712], ["C", 0.5, 0.5, 0.1712], ["C", 0.6667, 0.8333, 0.1712], ["C", 0.5, 1.0, 0.1712], ["C", 0.6667, 0.3333, 0.1712], ["C", 0.8333, 0.6667, 0.1712], ["C", 0.8333, 0.1667, 0.1712], ["Si", 1.0, 0.5, 0.2108], ["Si", 0.1667, 0.8333, 0.2108], ["Si", 0.0, 0.0, 0.2108], ["Si", 0.1667, 0.3333, 0.2108], ["Si", 0.3333, 0.6667, 0.2108], ["Si", 0.3333, 0.1667, 0.2108], ["Si", 0.5, 0.5, 0.2108], ["Si", 0.6667, 0.8333, 0.2108], ["Si", 0.5, 1.0, 0.2108], ["Si", 0.6667, 0.3333, 0.2108], ["Si", 0.8333, 0.6667, 0.2108], ["Si", 0.8333, 0.1667, 0.2108], ["C", 0.1667, 0.6667, 0.224], ["C", 0.3333, 0.0, 0.224], ["C", 0.1667, 0.1667, 0.224], ["C", 0.3333, 0.5, 0.224], ["C", 0.5, 0.8333, 0.224], ["C", 0.5, 0.3333, 0.224], ["C", 0.6667, 0.6667, 0.224], ["C", 0.8333, 0.0, 0.224], ["C", 0.6667, 0.1667, 0.224], ["C", 0.8333, 0.5, 0.224], ["C", 0.0, 0.8333, 0.224], ["C", 0.0, 0.3333, 0.224], ["H", 0.1667, 0.6667, 0.2464], ["H", 0.3333, 0.0, 0.2464], ["H", 0.1667, 0.1667, 0.2464], ["H", 0.3333, 0.5, 0.2464], ["H", 0.5, 0.8333, 0.2464], ["H", 0.5, 0.3333, 0.2464], ["H", 0.6667, 0.6667, 0.2464], ["H", 0.8333, 0.0, 0.2464], ["H", 0.6667, 0.1667, 0.2464], ["H", 0.8333, 0.5, 0.2464], ["H", 0.0, 0.8333, 0.2464], ["H", 0.0, 0.3333, 0.2464], ["O", 0.9896, 0.6625, 0.9222], ["O", 0.8985, 0.6734, 0.7112], ["O", 0.9148, 0.1156, 0.7469], ["Er", 0.8975, 0.4544, 0.6942], ["Nb", 0.4988, 0.6875, 0.6369], ["Nb", 0.1637, 0.9894, 0.6877], ["O", 0.2551, 0.8653, 0.82], ["O", 0.349, 0.5022, 0.6543], ["Er", 0.1601, 0.1619, 0.7492], ["Er", 0.305, 0.4754, 0.8763], ["Nb", 0.3295, 0.3231, 0.6328], ["O", 0.7465, 0.5273, 0.7873], ["O", 0.4802, 0.1866, 0.9202], ["O", 0.3699, 0.8809, 0.9171], ["O", 0.4233, 0.2337, 0.7361], ["O", 0.856, 0.3556, 0.9205], ["O", 0.176, 0.9812, 0.9204], ["O", 0.0183, 0.522, 0.6097], ["O", 0.138, 0.023, 0.7863], ["Nb", 0.1703, 0.3882, 0.6823], ["Nb", 0.7407, 0.6909, 0.7199], ["O", 0.4439, 0.6652, 0.9064], ["O", 0.7505, 0.3457, 0.6529], ["Er", 0.4254, 0.8326, 0.7942], ["Er", 0.9685, 0.506, 0.783], ["Nb", 0.6807, 0.1671, 0.6332], ["O", 0.521, 0.0343, 0.6091], ["O", 0.3202, 0.6712, 0.9626], ["O", 0.2211, 0.6021, 0.7921], ["O", 0.8448, 0.1681, 0.9653], ["O", 0.6507, 0.8285, 0.9662], ["O", 0.8811, 0.8029, 0.8138], ["Nb", 0.1923, 0.6604, 0.8414], ["Nb", 0.4795, 0.3597, 0.9355], ["Nb", 0.302, 0.6798, 0.9221], ["O", 0.2004, 0.3404, 0.6072], ["O", 0.392, 0.7194, 0.8345], ["O", 0.7273, 0.8299, 0.7023], ["Nb", 0.8672, 0.8677, 0.6365], ["Er", 0.7921, 0.9728, 0.9368], ["O", 0.4854, 0.009, 0.9664], ["O", 0.0152, 0.6339, 0.8244], ["O", 0.8569, 0.6684, 0.9659], ["O", 0.177, 0.8401, 0.6081], ["O", 0.2357, 0.339, 0.7823], ["O", 0.1419, 0.5532, 0.6801], ["O", 0.3732, 0.8457, 0.7461], ["O", 0.8682, 0.8456, 0.9155], ["O", 0.5148, 0.6229, 0.795], ["Nb", 0.3109, 0.4848, 0.8077], ["O", 0.9802, 0.4797, 0.966], ["O", 0.8257, 0.173, 0.6089], ["O", 0.0611, 0.7455, 0.7706], ["O", 0.6611, 0.3347, 0.7039], ["O", 0.6642, 0.0786, 0.6655], ["O", 0.9675, 0.2829, 0.6884], ["Nb", 0.7169, 0.6748, 0.7925], ["O", 0.6668, 0.4841, 0.9197], ["O", 0.7623, 0.7603, 0.757], ["O", 0.3519, 0.1464, 0.6818], ["O", 0.9752, 0.9735, 0.9648], ["O", 0.1796, 0.2348, 0.6591], ["O", 0.2322, 0.978, 0.7299], ["O", 0.1767, 0.8618, 0.966], ["Nb", 0.0092, 0.3226, 0.9379], ["O", 0.2114, 0.6671, 0.8803], ["O", 0.3547, 0.6761, 0.6088], ["O", 0.1457, 0.3301, 0.9658], ["Nb", 0.7614, 0.1097, 0.7665], ["O", 0.9952, 0.5049, 0.7366], ["O", 0.6674, 0.8281, 0.6089], ["O", 0.1609, 0.473, 0.9162], ["O", 0.3391, 0.1869, 0.6082], ["O", 0.6645, 0.9453, 0.7874], ["Nb", 0.8287, 0.4927, 0.9381], ["O", 0.8323, 0.2716, 0.7875], ["O", 0.1573, 0.4629, 0.8394], ["O", 0.2489, 0.3589, 0.7133], ["O", 0.6847, 0.6782, 0.6497], ["O", 0.6678, 0.347, 0.6069], ["O", 0.8932, 0.6012, 0.6569], ["O", 0.3502, 0.1812, 0.9652], ["Nb", 0.0828, 0.8486, 0.8027], ["O", 0.3619, 0.3654, 0.9099], ["O", 0.5, 0.4979, 0.6082], ["O", 0.5588, 0.5266, 0.712], ["Er", 0.8116, 0.0581, 0.6984], ["O", 0.8482, 0.9953, 0.6562], ["O", 0.475, 0.0677, 0.7803], ["Nb", 0.4405, 0.0483, 0.7439], ["Er", 0.1503, 0.731, 0.728], ["O", 0.5235, 0.3878, 0.6562], ["O", 0.643, 0.0963, 0.7331], ["Nb", 0.0041, 0.8384, 0.9366], ["O", 0.6726, 0.3596, 0.9661], ["O", 0.4886, 0.4842, 0.9656], ["O", 0.8248, 0.6616, 0.6075], ["O", 0.3788, 0.4287, 0.8386], ["O", 0.9792, 0.9868, 0.6062], ["O", 0.1829, 0.8215, 0.6852], ["O", 0.967, 0.1714, 0.916], ["Er", 0.1309, 0.6944, 0.6416], ["Nb", 0.7196, 0.5055, 0.6372], ["O", 0.0451, 0.0404, 0.7074], ["Nb", 0.4939, 0.3297, 0.7012], ["Nb", 0.3562, 0.0196, 0.9388], ["O", 0.0385, 0.9016, 0.6553], ["O", 0.4718, 0.7934, 0.6601]]}, "structure_after_r2scan": {"lattice_angstrom": [[9.228, 5.328, 0.0], [-9.228, 5.328, 0.0], [0.0, 0.0, 47.774]], "sites_fractional": [["Si", 0.0051, 0.5037, 0.576], ["Si", 0.1695, 0.8332, 0.5748], ["Si", 0.9982, 0.9965, 0.5724], ["Si", 0.1703, 0.3338, 0.5731], ["Si", 0.3369, 0.6682, 0.5743], ["Si", 0.3341, 0.1662, 0.5732], ["Si", 0.5007, 0.4986, 0.5734], ["Si", 0.6677, 0.8328, 0.5743], ["Si", 0.5026, 0.0042, 0.5744], ["Si", 0.6686, 0.3362, 0.5719], ["Si", 0.8342, 0.6643, 0.5731], ["Si", 0.8352, 0.1684, 0.5739], ["C", 0.1704, 0.6673, 0.5611], ["C", 0.3354, 0.001, 0.5612], ["C", 0.1665, 0.1649, 0.5605], ["C", 0.3358, 0.5013, 0.5605], ["C", 0.5027, 0.8363, 0.5615], ["C", 0.5, 0.3331, 0.56], ["C", 0.6672, 0.6662, 0.5608], ["C", 0.8325, 0.0003, 0.5607], ["C", 0.6689, 0.1686, 0.5605], ["C", 0.8371, 0.5006, 0.5604], ["C", 0.0012, 0.8313, 0.5605], ["C", 0.0027, 0.3347, 0.5619], ["Si", 0.1672, 0.6665, 0.5216], ["Si", 0.3337, 0.9999, 0.5213], ["Si", 0.1665, 0.1661, 0.5209], ["Si", 0.3337, 0.5005, 0.521], ["Si", 0.5003, 0.834, 0.5214], ["Si", 0.4997, 0.3333, 0.5207], ["Si", 0.6665, 0.6665, 0.5211], ["Si", 0.8326, 0.9999, 0.521], ["Si", 0.6669, 0.1667, 0.5209], ["Si", 0.8347, 0.5004, 0.521], ["Si", 0.0002, 0.8324, 0.5211], ["Si", 0.0005, 0.3339, 0.5215], ["C", 0.1667, 0.5, 0.5079], ["C", 0.3333, 0.8333, 0.5079], ["C", 0.1667, 1.0, 0.5079], ["C", 0.3333, 0.3333, 0.5079], ["C", 0.5, 0.6667, 0.5079], ["C", 0.5, 0.1667, 0.5079], ["C", 0.6667, 0.5, 0.5079], ["C", 0.8333, 0.8333, 0.5079], ["C", 0.6667, 1.0, 0.5079], ["C", 0.8333, 0.3333, 0.5079], ["C", 0.0, 0.6667, 0.5079], ["C", 0.0, 0.1667, 0.5079], ["Si", 0.1667, 0.5, 0.4682], ["Si", 0.3333, 0.8333, 0.4682], ["Si", 0.1667, 1.0, 0.4682], ["Si", 0.3333, 0.3333, 0.4682], ["Si", 0.5, 0.6667, 0.4682], ["Si", 0.5, 0.1667, 0.4682], ["Si", 0.6667, 0.5, 0.4682], ["Si", 0.8333, 0.8333, 0.4682], ["Si", 0.6667, 1.0, 0.4682], ["Si", 0.8333, 0.3333, 0.4682], ["Si", 0.0, 0.6667, 0.4682], ["Si", 0.0, 0.1667, 0.4682], ["C", 0.1667, 0.6667, 0.455], ["C", 0.3333, 0.0, 0.455], ["C", 0.1667, 0.1667, 0.455], ["C", 0.3333, 0.5, 0.455], ["C", 0.5, 0.8333, 0.455], ["C", 0.5, 0.3333, 0.455], ["C", 0.6667, 0.6667, 0.455], ["C", 0.8333, 0.0, 0.455], ["C", 0.6667, 0.1667, 0.455], ["C", 0.8333, 0.5, 0.455], ["C", 0.0, 0.8333, 0.455], ["C", 0.0, 0.3333, 0.455], ["Si", 0.1667, 0.6667, 0.4155], ["Si", 0.3333, 0.0, 0.4155], ["Si", 0.1667, 0.1667, 0.4155], ["Si", 0.3333, 0.5, 0.4155], ["Si", 0.5, 0.8333, 0.4155], ["Si", 0.5, 0.3333, 0.4155], ["Si", 0.6667, 0.6667, 0.4155], ["Si", 0.8333, 0.0, 0.4155], ["Si", 0.6667, 0.1667, 0.4155], ["Si", 0.8333, 0.5, 0.4155], ["Si", 0.0, 0.8333, 0.4155], ["Si", 0.0, 0.3333, 0.4155], ["C", 1.0, 0.5, 0.4024], ["C", 0.1667, 0.8333, 0.4024], ["C", 0.0, 0.0, 0.4024], ["C", 0.1667, 0.3333, 0.4024], ["C", 0.3333, 0.6667, 0.4024], ["C", 0.3333, 0.1667, 0.4024], ["C", 0.5, 0.5, 0.4024], ["C", 0.6667, 0.8333, 0.4024], ["C", 0.5, 1.0, 0.4024], ["C", 0.6667, 0.3333, 0.4024], ["C", 0.8333, 0.6667, 0.4024], ["C", 0.8333, 0.1667, 0.4024], ["Si", 1.0, 0.5, 0.3628], ["Si", 0.1667, 0.8333, 0.3628], ["Si", 0.0, 0.0, 0.3628], ["Si", 0.1667, 0.3333, 0.3628], ["Si", 0.3333, 0.6667, 0.3628], ["Si", 0.3333, 0.1667, 0.3628], ["Si", 0.5, 0.5, 0.3628], ["Si", 0.6667, 0.8333, 0.3628], ["Si", 0.5, 1.0, 0.3628], ["Si", 0.6667, 0.3333, 0.3628], ["Si", 0.8333, 0.6667, 0.3628], ["Si", 0.8333, 0.1667, 0.3628], ["C", 0.1667, 0.6667, 0.3496], ["C", 0.3333, 0.0, 0.3496], ["C", 0.1667, 0.1667, 0.3496], ["C", 0.3333, 0.5, 0.3496], ["C", 0.5, 0.8333, 0.3496], ["C", 0.5, 0.3333, 0.3496], ["C", 0.6667, 0.6667, 0.3496], ["C", 0.8333, 0.0, 0.3496], ["C", 0.6667, 0.1667, 0.3496], ["C", 0.8333, 0.5, 0.3496], ["C", 0.0, 0.8333, 0.3496], ["C", 0.0, 0.3333, 0.3496], ["H", 0.1667, 0.6667, 0.3272], ["H", 0.3333, 0.0, 0.3272], ["H", 0.1667, 0.1667, 0.3272], ["H", 0.3333, 0.5, 0.3272], ["H", 0.5, 0.8333, 0.3272], ["H", 0.5, 0.3333, 0.3272], ["H", 0.6667, 0.6667, 0.3272], ["H", 0.8333, 0.0, 0.3272], ["H", 0.6667, 0.1667, 0.3272], ["H", 0.8333, 0.5, 0.3272], ["H", 0.0, 0.8333, 0.3272], ["H", 0.0, 0.3333, 0.3272], ["Si", 0.9957, 0.4963, 0.0003], ["Si", 0.167, 0.8369, 0.0003], ["Si", 0.9939, 0.9946, 0.9996], ["Si", 0.1626, 0.3322, 0.9999], ["Si", 0.3307, 0.6665, 0.998], ["Si", 0.3341, 0.1683, 0.9999], ["Si", 0.4973, 0.4973, 0.9997], ["Si", 0.6609, 0.8304, 0.9996], ["Si", 0.4968, 0.9996, 0.0003], ["Si", 0.666, 0.3359, 0.0003], ["Si", 0.835, 0.6658, 0.0003], ["Si", 0.833, 0.1655, 0.0], ["C", 0.1646, 0.6663, 0.0117], ["C", 0.3324, 0.0017, 0.0136], ["C", 0.1639, 0.1645, 0.0117], ["C", 0.3314, 0.5003, 0.012], ["C", 0.4954, 0.8316, 0.0127], ["C", 0.4986, 0.333, 0.0135], ["C", 0.6656, 0.6648, 0.0121], ["C", 0.8301, 0.9979, 0.013], ["C", 0.666, 0.1671, 0.0122], ["C", 0.8324, 0.4995, 0.0138], ["C", 0.9992, 0.8329, 0.0134], ["C", 0.9979, 0.3321, 0.0137], ["Si", 0.1665, 0.6666, 0.0521], ["Si", 0.3331, 0.0004, 0.0528], ["Si", 0.166, 0.1659, 0.0522], ["Si", 0.333, 0.5004, 0.0521], ["Si", 0.4987, 0.8326, 0.0523], ["Si", 0.4998, 0.3332, 0.0527], ["Si", 0.6665, 0.6661, 0.0522], ["Si", 0.8328, 0.9996, 0.0525], ["Si", 0.6667, 0.1668, 0.0523], ["Si", 0.8331, 0.4999, 0.0529], ["Si", 0.9998, 0.8333, 0.0528], ["Si", 0.9995, 0.3329, 0.0528], ["C", 0.1667, 0.5, 0.0658], ["C", 0.3333, 0.8333, 0.0658], ["C", 0.1667, 1.0, 0.0658], ["C", 0.3333, 0.3333, 0.0658], ["C", 0.5, 0.6667, 0.0658], ["C", 0.5, 0.1667, 0.0658], ["C", 0.6667, 0.5, 0.0658], ["C", 0.8333, 0.8333, 0.0658], ["C", 0.6667, 1.0, 0.0658], ["C", 0.8333, 0.3333, 0.0658], ["C", 0.0, 0.6667, 0.0658], ["C", 0.0, 0.1667, 0.0658], ["Si", 0.1667, 0.5, 0.1054], ["Si", 0.3333, 0.8333, 0.1054], ["Si", 0.1667, 1.0, 0.1054], ["Si", 0.3333, 0.3333, 0.1054], ["Si", 0.5, 0.6667, 0.1054], ["Si", 0.5, 0.1667, 0.1054], ["Si", 0.6667, 0.5, 0.1054], ["Si", 0.8333, 0.8333, 0.1054], ["Si", 0.6667, 1.0, 0.1054], ["Si", 0.8333, 0.3333, 0.1054], ["Si", 0.0, 0.6667, 0.1054], ["Si", 0.0, 0.1667, 0.1054], ["C", 0.1667, 0.6667, 0.1186], ["C", 0.3333, 0.0, 0.1186], ["C", 0.1667, 0.1667, 0.1186], ["C", 0.3333, 0.5, 0.1186], ["C", 0.5, 0.8333, 0.1186], ["C", 0.5, 0.3333, 0.1186], ["C", 0.6667, 0.6667, 0.1186], ["C", 0.8333, 0.0, 0.1186], ["C", 0.6667, 0.1667, 0.1186], ["C", 0.8333, 0.5, 0.1186], ["C", 0.0, 0.8333, 0.1186], ["C", 0.0, 0.3333, 0.1186], ["Si", 0.1667, 0.6667, 0.1581], ["Si", 0.3333, 0.0, 0.1581], ["Si", 0.1667, 0.1667, 0.1581], ["Si", 0.3333, 0.5, 0.1581], ["Si", 0.5, 0.8333, 0.1581], ["Si", 0.5, 0.3333, 0.1581], ["Si", 0.6667, 0.6667, 0.1581], ["Si", 0.8333, 0.0, 0.1581], ["Si", 0.6667, 0.1667, 0.1581], ["Si", 0.8333, 0.5, 0.1581], ["Si", 0.0, 0.8333, 0.1581], ["Si", 0.0, 0.3333, 0.1581], ["C", 1.0, 0.5, 0.1712], ["C", 0.1667, 0.8333, 0.1712], ["C", 0.0, 0.0, 0.1712], ["C", 0.1667, 0.3333, 0.1712], ["C", 0.3333, 0.6667, 0.1712], ["C", 0.3333, 0.1667, 0.1712], ["C", 0.5, 0.5, 0.1712], ["C", 0.6667, 0.8333, 0.1712], ["C", 0.5, 1.0, 0.1712], ["C", 0.6667, 0.3333, 0.1712], ["C", 0.8333, 0.6667, 0.1712], ["C", 0.8333, 0.1667, 0.1712], ["Si", 1.0, 0.5, 0.2108], ["Si", 0.1667, 0.8333, 0.2108], ["Si", 0.0, 0.0, 0.2108], ["Si", 0.1667, 0.3333, 0.2108], ["Si", 0.3333, 0.6667, 0.2108], ["Si", 0.3333, 0.1667, 0.2108], ["Si", 0.5, 0.5, 0.2108], ["Si", 0.6667, 0.8333, 0.2108], ["Si", 0.5, 1.0, 0.2108], ["Si", 0.6667, 0.3333, 0.2108], ["Si", 0.8333, 0.6667, 0.2108], ["Si", 0.8333, 0.1667, 0.2108], ["C", 0.1667, 0.6667, 0.224], ["C", 0.3333, 0.0, 0.224], ["C", 0.1667, 0.1667, 0.224], ["C", 0.3333, 0.5, 0.224], ["C", 0.5, 0.8333, 0.224], ["C", 0.5, 0.3333, 0.224], ["C", 0.6667, 0.6667, 0.224], ["C", 0.8333, 0.0, 0.224], ["C", 0.6667, 0.1667, 0.224], ["C", 0.8333, 0.5, 0.224], ["C", 0.0, 0.8333, 0.224], ["C", 0.0, 0.3333, 0.224], ["H", 0.1667, 0.6667, 0.2464], ["H", 0.3333, 0.0, 0.2464], ["H", 0.1667, 0.1667, 0.2464], ["H", 0.3333, 0.5, 0.2464], ["H", 0.5, 0.8333, 0.2464], ["H", 0.5, 0.3333, 0.2464], ["H", 0.6667, 0.6667, 0.2464], ["H", 0.8333, 0.0, 0.2464], ["H", 0.6667, 0.1667, 0.2464], ["H", 0.8333, 0.5, 0.2464], ["H", 0.0, 0.8333, 0.2464], ["H", 0.0, 0.3333, 0.2464], ["O", 0.9872, 0.6592, 0.9218], ["O", 0.9031, 0.6504, 0.7102], ["O", 0.9061, 0.0792, 0.7459], ["Er", 0.8824, 0.4234, 0.693], ["Nb", 0.4954, 0.6779, 0.6367], ["Nb", 0.1607, 0.968, 0.6862], ["O", 0.2484, 0.8262, 0.8166], ["O", 0.3398, 0.4929, 0.6544], ["Er", 0.1498, 0.1277, 0.7489], ["Er", 0.3012, 0.4633, 0.8767], ["Nb", 0.321, 0.3145, 0.6322], ["O", 0.7483, 0.4764, 0.7828], ["O", 0.4801, 0.1799, 0.9204], ["O", 0.3559, 0.8652, 0.9168], ["O", 0.4011, 0.2039, 0.7352], ["O", 0.8546, 0.3513, 0.9207], ["O", 0.1744, 0.9796, 0.9205], ["O", 0.0117, 0.515, 0.6096], ["O", 0.1177, 0.9773, 0.7836], ["Nb", 0.1654, 0.3784, 0.6825], ["Nb", 0.7426, 0.6673, 0.7183], ["O", 0.4469, 0.6539, 0.9062], ["O", 0.7276, 0.3219, 0.6538], ["Er", 0.4042, 0.7939, 0.79], ["Er", 0.9675, 0.4666, 0.7798], ["Nb", 0.6773, 0.1515, 0.633], ["O", 0.5173, 0.0251, 0.6091], ["O", 0.3244, 0.6663, 0.9629], ["O", 0.2121, 0.5574, 0.7892], ["O", 0.845, 0.1652, 0.9654], ["O", 0.6514, 0.8293, 0.9661], ["O", 0.8696, 0.7478, 0.8118], ["Nb", 0.1885, 0.626, 0.8385], ["Nb", 0.4783, 0.3533, 0.9358], ["Nb", 0.308, 0.6702, 0.9229], ["O", 0.1934, 0.3341, 0.6073], ["O", 0.3862, 0.6779, 0.829], ["O", 0.7327, 0.813, 0.703], ["Nb", 0.8623, 0.8523, 0.6351], ["Er", 0.7982, 0.972, 0.9379], ["O", 0.482, 0.0026, 0.9662], ["O", 0.0102, 0.5946, 0.8213], ["O", 0.8577, 0.6651, 0.9659], ["O", 0.1739, 0.834, 0.6082], ["O", 0.2238, 0.2942, 0.7833], ["O", 0.126, 0.5385, 0.6817], ["O", 0.3589, 0.8114, 0.7427], ["O", 0.8656, 0.8421, 0.9162], ["O", 0.5101, 0.5602, 0.7938], ["Nb", 0.3062, 0.4462, 0.8078], ["O", 0.9787, 0.4764, 0.966], ["O", 0.8261, 0.1688, 0.6087], ["O", 0.0606, 0.7073, 0.7679], ["O", 0.6485, 0.3024, 0.7056], ["O", 0.6722, 0.063, 0.6646], ["O", 0.9605, 0.264, 0.6868], ["Nb", 0.7096, 0.6165, 0.7903], ["O", 0.6648, 0.4794, 0.9196], ["O", 0.7561, 0.7182, 0.7562], ["O", 0.3493, 0.1234, 0.6807], ["O", 0.973, 0.9699, 0.965], ["O", 0.1792, 0.2233, 0.6597], ["O", 0.2196, 0.9453, 0.7277], ["O", 0.1748, 0.8597, 0.966], ["Nb", 0.0069, 0.3185, 0.9384], ["O", 0.2237, 0.647, 0.8767], ["O", 0.3575, 0.6731, 0.6088], ["O", 0.1452, 0.3291, 0.9659], ["Nb", 0.7496, 0.072, 0.7647], ["O", 0.9821, 0.4695, 0.7346], ["O", 0.6683, 0.8229, 0.6092], ["O", 0.1597, 0.4704, 0.9162], ["O", 0.3351, 0.1813, 0.608], ["O", 0.6401, 0.906, 0.7848], ["Nb", 0.8274, 0.4893, 0.9382], ["O", 0.8235, 0.2347, 0.7856], ["O", 0.1507, 0.43, 0.8388], ["O", 0.2362, 0.3454, 0.7139], ["O", 0.6785, 0.6646, 0.6493], ["O", 0.6672, 0.3417, 0.6065], ["O", 0.8734, 0.5746, 0.6574], ["O", 0.3493, 0.1762, 0.965], ["Nb", 0.072, 0.8051, 0.8], ["O", 0.357, 0.3563, 0.9103], ["O", 0.4979, 0.4892, 0.6085], ["O", 0.5589, 0.5047, 0.711], ["Er", 0.814, 0.0392, 0.6976], ["O", 0.8539, 0.9791, 0.657], ["O", 0.4509, 0.0292, 0.777], ["Nb", 0.4264, 0.0131, 0.7406], ["Er", 0.138, 0.6948, 0.7238], ["O", 0.5127, 0.3733, 0.6566], ["O", 0.6339, 0.0612, 0.7317], ["Nb", 0.0032, 0.835, 0.9368], ["O", 0.6715, 0.357, 0.966], ["O", 0.4863, 0.479, 0.9654], ["O", 0.8246, 0.6553, 0.608], ["O", 0.3681, 0.3974, 0.8402], ["O", 0.9786, 0.98, 0.6063], ["O", 0.1879, 0.8062, 0.6829], ["O", 0.9683, 0.1677, 0.9166], ["Er", 0.1022, 0.6865, 0.6411], ["Nb", 0.703, 0.4859, 0.6368], ["O", 0.0441, 0.0203, 0.7063], ["Nb", 0.4852, 0.3046, 0.7015], ["Nb", 0.3536, 0.0119, 0.9386], ["O", 0.0295, 0.8686, 0.6541], ["O", 0.486, 0.7853, 0.662]]}, "definitions": "The barrier for holes is the channel's valence edge less the insulator's, and that for electrons is the insulator's conduction edge less the channel's. By our own rule, the glass's valence edge passes over one filled level for every 20 anions, which in oxides usually puts it 0.2 to 0.7 eV under the highest, and with nitrogen can put it further. Its conduction edge passes over up to as many empty levels that are spread over fewer than ten atoms.", "run_times": ["r²SCAN and HSE06 on the channel's crystal in our DFT code (8 atoms): 8 s on 16 vCPUs (Intel Xeon).", "melt, quench and vibrations of the glass with PET-MAD, 6 runs (96 atoms): 1,705 to 2,179 s each on 4 vCPUs (AMD EPYC).", "r²SCAN relaxation of the glass in our DFT code, 6 runs (96 atoms): 264 to 790 s each on 16 vCPUs (AMD EPYC).", "levels of the glass in our DFT code, once with HSE06 and twice with dielectric-dependent PBE0, 6 runs (96 atoms): 231 to 431 s each on 16 vCPUs (AMD EPYC).", "melt and quench of the insulator on the channel with PET-MAD, 10 runs (276 atoms): 1,157 to 3,729 s each on 16 vCPUs (AMD EPYC).", "r²SCAN relaxation of the stack in our DFT code, 10 runs (372 atoms): 240 to 647 s each on 16 vCPUs (AMD EPYC, Intel Xeon)."]}